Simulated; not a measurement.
{"formula": "Al2CrS4", "space_group": "Imma", "property": "band gap", "method": {"name": "HSE06, without phonons or spin–orbit coupling", "program": "dft", "known_error": "In our tests on 44 magnetic insulators of 3d metals, HSE06 missed the measured gap, mostly an edge of absorption, by 0.7 eV on average, and was usually too wide."}, "notes": ["HSE06 can open a false gap in a magnetic chalcogenide, pnictide or intermetallic compound of V, Cr, Fe, Co or Ni that is really a metal, or make a real gap far too wide: in one of our tests three times the measured one.", "The remaining notes are on the crystal's structure and ground state.", "r²SCAN can give a metal moments that are too large, or that the real one lacks, and can choose the wrong order."], "caution": "The crystal's structure or ground state is in some doubt; see the notes after the results.", "values": {"band_gap_eV": 0.64, "gap_type": "direct", "valence_top_at": "Γ", "conduction_bottom_at": "Γ", "least_direct_gap_eV": 0.64}, "structure": {"cell": {"a": 6.918, "b": 7.109, "c": 10.378}, "sites": [["Al", "4a", 0, 0, 0], ["Al", "4e", 0, 0.25, 0.6388], ["Cr", "4c", 0.25, 0.25, 0.25], ["S", "8h", 0, 0.0123, 0.2343], ["S", "8i", 0.2394, 0.25, -0.0021]], "relaxed_in": "r²SCAN", "starting_structure": "a calculated one from the Materials Project"}, "ground_state": {"method": "r²SCAN", "program": "dft", "energy_above_hull_meV_per_atom": 33, "band_gap_eV": 0.0, "magnetic_order": "antiferromagnetic"}, "notes_on_the_results": {"notes": ["The structure was relaxed as a metal's, since r²SCAN leaves it no gap.", "The remaining notes are on the crystal's structure and ground state.", "Learned potentials relaxed some other structures of this formula and put them higher, and DFT didn't calculate them, so one may still be lower.", "The ground state's bands, in r²SCAN, touch or overlap only slightly, and that functional can close a real gap."]}, "run_times": {"this_property": ["HSE06 single point with band energies, 3 runs (14 atoms, 4×4×4 k-mesh, spin-polarised): from 41 s (bands at 9 k-points) to 48 s (bands at 4 k-points) on 16 vCPUs (AMD EPYC), summing to 2.2 min.", "PBEsol+U single point, 2 runs (14 atoms, 16 k-points, spin-polarised): 7 to 8 s each on 4 vCPUs.", "PBEsol+U search for the lowest filling of the orbitals (14 atoms, 16 k-points, spin-polarised, light settings): 24 s on 4 vCPUs (AMD EPYC).", "Together these used 38 vCPU-minutes."]}}